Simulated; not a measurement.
{"formula": "TmFeO3", "space_group": "Pnma", "property": "relaxed structure and ground state", "method": {"name": "B3LYP", "program": "our DFT code", "in_general": "The crystal is relaxed with density functional theory in our DFT code, a plane-wave PAW code, using B3LYP, a hybrid functional that was fitted to molecules, with a fifth of exact exchange, with spin. DFT starts from a learned potential's guess (PET-MAD or PET-OMat) where that lies near the starting structure, and from the starting structure too where the guess goes far. A few collinear magnetic orders are tried wherever a moment survives, and the relaxation keeps the starting symmetry unless such an order lowers it. All this is at 0 K, for perfectly ordered crystals, without zero-point energy, spin–orbit coupling, a Hubbard U or long-range dispersion forces. Here r²SCAN relaxes each crystal first and searches its magnetic orders. B3LYP then relaxes it again on a coarser k-mesh, and its energy is corrected to the usual mesh by the change that r²SCAN shows between the two. In HSE06, where we tested it, that leaves an error of about 2 meV per atom in an insulator, and up to 20 in a metal. Where both functionals give a crystal no moments and a gap of over 0.15 eV, and r²SCAN shows that the coarser mesh displaces its structure, that is corrected in the same way.", "caveats": ["Holding 4f in the core can leave false steps in formation energy against La and Lu, which keep it in the valence. We haven't measured them in B3LYP. A frozen 4f shell overstates the lanthanides' contraction. In our r²SCAN tests against measured cells, insulators' volumes were typically 2% too large with Pr or Nd and 1 to 2% too small with Dy to Tm, against 0.5% too large with Y, La or Lu.", "Our PAW files hold the 4f electrons of Tm in the core, as those of a trivalent ion, so its 4f moments and levels are left out unless a method treats that shell by name."]}, "notes": ["Tm is calculated as trivalent, with its 4f electrons held in the core, so their moment and levels are left out. Its PAW file is pslibrary's, regenerated by Quantum ESPRESSO 7.5's atomic code with an added f projector that was set by agreement with VASP.", "Holding 4f in the core can leave false steps in formation energy against La and Lu, which keep it in the valence. We haven't measured them in B3LYP. A frozen 4f shell overstates the lanthanides' contraction. In our r²SCAN tests against measured cells, insulators' volumes were typically 2% too large with Pr or Nd and 1 to 2% too small with Dy to Tm, against 0.5% too large with Y, La or Lu."], "structure": {"cell": {"a": 5.584, "b": 7.653, "c": 5.252}, "sites": [["Tm", "4c", 0.0707, 0.25, 0.4787], ["Fe", "4a", 0, 0, 0], ["O", "4c", 0.4524, 0.25, 0.6229], ["O", "8d", 0.1941, 0.5631, 0.6922]], "relaxed_in": "B3LYP", "starting_structure": "a measured one from the Crystallography Open Database", "before_relaxation": {"space_group": "Pnma", "cell": {"a": 5.576, "b": 7.584, "c": 5.251}, "sites": [["Tm", "4c", 0.0691, 0.25, 0.481], ["Fe", "4a", 0, 0, 0], ["O", "4c", 0.4559, 0.25, 0.6148], ["O", "8d", 0.1943, 0.5587, 0.6907]]}}, "values": {"volume_Å3_per_atom": 11.22, "density_g_per_cm3": 8.07, "formation_energy_eV_per_atom": -2.879, "band_gap_eV": 3.55, "least_direct_gap_eV": 3.55, "magnetic_order_without_4f_moments": "antiferromagnetic", "net_spin_moment_without_4f_moments_μB_per_formula_unit": 0.0, "largest_atomic_spin_moment_without_4f_moments_μB": 3.92}, "measured": ["Measured at an unlisted temperature: a = 5.576 Å, b = 7.584 Å and c = 5.251 Å (Marezio et al., Acta Crystallographica B 26, 2008, 1970; COD 2107088). The relaxed volume is 1.1% larger. In the measured cell, the relaxed fractional coordinates put every atom within 0.05 Å of its measured place."], "notes_on_the_results": {"notes": ["Relaxed TmFeO₃: space group Pnma, 20 atoms in the primitive cell, 11.22 Å³ per atom, 8.07 g/cm³", "Neighbours: Tm has 8 O at 2.19 to 2.73 Å [1 more O at 3.23 Å]. Fe has 6 O (2 at 2.01 and 4 at 2.04 Å) [FeO₆ octahedron]. O1 has 2 Fe at 2.04 Å and 2 Tm at 2.19 and 2.26 Å. O2 has 2 Fe at 2.01 and 2.04 Å and 3 Tm (1 at 2.24, 1 at 2.46 and 1 at 2.73 Å). The shortest Tm–Fe distance is 3.07 Å, Tm–Tm 3.68 Å and Fe–Fe 3.83 Å.", "Formation energy: −2.879 eV per atom, from hcp Tm (space group P6_3/mmc, with weak ferrimagnetic 5d moments in B3LYP), ferromagnetic bcc Fe (space group Im-3m) and O₂ molecules.", "Magnetism: antiferromagnetic, with no net moment. Spins are opposed in all of the Fe–Fe pairs at 3.83 Å and in none at 5.25 Å. The spins form alternating (110) layers, 2.3 Å apart. The pairs that O bridges at over 140° are Fe–O–Fe at 3.83 Å (143°), all opposed. The moments within atomic spheres, whose radii are about 0.4 of each atom's shortest bond and so grow with it, are Fe ±3.92 μB. Tm's 4f moment is left out, since its 4f electrons are held in the core. r²SCAN searched the magnetic orders from 18 collinear starts, and its best with opposed spins was then relaxed in B3LYP, as were parallel spins. In B3LYP it lies 203 meV per Fe below them. In r²SCAN itself, the best order with opposed spins lies 278 meV per Fe below parallel spins.", "r²SCAN had relaxed the crystal to 10.88 Å³ per atom.", "Band gap (B3LYP): 3.55 eV, direct, at the zone-boundary point k = (0, 0.5, 0.5). On this structure r²SCAN's gap is 1.70 eV, and direct. Here k is in the reciprocal axes of the conventional cell."]}, "run_times": {"this_calculation": ["Our DFT code, r²SCAN single point, 7 runs (20 atoms): from 12 s (72 k-points, light settings) to 27 s (64 k-points, spin-polarised, light settings) on 4 vCPUs, summing to 2.1 min.", "Our DFT code, r²SCAN single point, 21 runs (spin-polarised): from 5 s (20 atoms, 72 k-points, light settings) to 69 s (40 atoms, 32 k-points, light settings) on 16 vCPUs, summing to 7.5 min.", "Our DFT code, r²SCAN relaxation, 2 runs (20 atoms, spin-polarised): 11 s (54 k-points, 7 steps) and 16 s (90 k-points, 5 steps) on 16 vCPUs (AMD EPYC).", "Our DFT code, B3LYP single point, 3 runs (20 atoms, 24 k-points, spin-polarised): 70 s to 2.4 min each on 16 vCPUs, summing to 5.0 min.", "Our DFT code, PBEsol+U single point, 2 runs (20 atoms, 18 k-points, spin-polarised): 14 to 15 s each on 4 vCPUs (Intel Xeon).", "Our DFT code, B3LYP single point, with its SCF unconverged, 2 runs (20 atoms, 24 k-points, spin-polarised): 36 s to 1.7 min each on 16 vCPUs (AMD EPYC).", "Our DFT code, B3LYP relaxation, 2 runs (20 atoms, 24 k-points, spin-polarised, 7 steps): 8.2 to 9.5 min each on 16 vCPUs (AMD EPYC).", "Our DFT code, r²SCAN single point with band energies, 2 runs (20 atoms, 180 k-points, spin-polarised): 13 s (bands at 5 k-points) and 17 s (bands at 101 k-points) on 16 vCPUs (AMD EPYC).", "Our DFT code, B3LYP single point with band energies (20 atoms, 32 k-points, bands at 1 k-point, spin-polarised): 95 s on 16 vCPUs (AMD EPYC).", "Together these used 9.5 vCPU-hours."]}}